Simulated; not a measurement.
{"formula": "CaZrO3", "space_group": "Pnma", "property": "point defect", "of": {"defect": "Cl on O's site", "site": ["O", "4c", 0.4583, 0.25, 0.6078]}, "method": {"name": "r²SCAN supercell at one k-point, searched from several starting structures in PBEsol, corrected for its size, and set against HSE06's band edges, with the energies of the states that are stable or nearly so from a larger supercell of 200 atoms", "program": "VASP 6.6.1, with our DFT code for the band edges and the permittivity, and pydefect 0.10.1 for the correction", "known_error": "Twenty donors' levels were 0.15 eV from measured ones on average, but the seven deeper than 0.1 eV were 0.4 off and the worst 1.4; formation energies were 0.5 eV off for Schottky and Frenkel pairs, nearly all in halides, and a like calculation of neutral oxygen vacancies was 0.8 eV off; those tests had no larger supercell."}, "notes": ["Only the nearest neighbours are listed, so longer bonds may be left out. An element's sites are numbered in the order in which the structure lists them. HSE06 often makes so wide a gap too narrow, by a few tenths of an eV or, in the widest, by over 2 eV, so levels may lie further from one edge or both than is given, and one just inside the true gap may be missed. The edges' error also passes into the formation energies of charged states, and of those with a shallow or localised carrier.", "The remaining notes are on the crystal's structure and ground state.", "The gap in r²SCAN is typically 20 to 30% too narrow, by our tests."], "caution": "Some of these results are doubtful; see the notes after them.", "structure": {"cell": {"a": 5.771, "b": 8.013, "c": 5.579}, "sites": [["Ca", "4c", 0.0516, 0.25, 0.4862], ["Zr", "4a", 0, 0, 0], ["O", "4c", 0.4583, 0.25, 0.6078], ["O", "8d", 0.2002, 0.5573, 0.6975]], "relaxed_in": "r²SCAN", "starting_structure": "a measured one from the Crystallography Open Database"}, "values": {"host_band_gap_eV": 5.64, "stable_charges": [1, 0], "further_charges_may_be_stable": true, "transition_levels": [{"charges": "+1/0", "above_valence_band_eV": 5.41, "below_conduction_band_eV": 0.24, "kind": "electron localised at the defect"}], "formation_energy_with_fermi_level_at_valence_band_top_eV": {"+1": -2.44, "0": 2.97}, "formation_energy_with_fermi_level_in_mid_gap_eV": 0.38, "growth_for_these_energies": {"favours_the_defect": "most", "chemical_potentials_from_elements_at_0_K_eV": {"Cl": -3.46, "O": -5.43}, "in_equilibrium_with": ["solid CaCl₂ from the Materials Project", "solid ZrO (structure by analogy)"]}, "unpaired_electrons": {"+1": 0, "0": 1}, "capture_of_a_carrier": {"charge_before": 0, "captures": "hole", "zero_phonon_line_eV": 5.41, "relaxation_energy_eV": 0.78, "mean_phonon_energy_meV": 77, "huang_rhys_factor": 10.1, "classical_barrier_to_nonradiative_capture_eV": 6.9, "emission_peak_if_radiative_eV": 4.63, "emission_width_at_300_K_eV": 0.61}}, "ground_state": {"method": "r²SCAN", "program": "our DFT code", "energy_above_hull_meV_per_atom": 0, "magnetic_order": "none"}, "notes_on_the_results": {"notes": ["Charges from +1 to −1 were calculated, in a supercell of 80 atoms whose images lie 11.2 Å apart. There, at one mean-value k-point, away from Γ, VASP relaxed 20 defect structures with PBEsol, and then, with r²SCAN, the best at each charge that the defect held. A relaxation stops, often at its first step in the second functional, once it is predicted to gain under 4 meV more in the first or 8 meV in the second, and that gain is counted. One that runs out of steps may have up to 50 meV left. The size correction (after Kumagai and Oba) uses a static permittivity of 29 to 53 by axis. Each of two sites of O had its own search through the charges. The numbers here are for the site O1, on which the defect costs least in r²SCAN, to within 0.05 eV, at a charge of 0.", "Aligned by the mean electrostatic potential, HSE06's valence-band top lies 0.73 eV below r²SCAN's, and its conduction-band bottom 0.34 eV above r²SCAN's, whose gap is 4.57 eV with the supercell's settings. Unless it is said below, a deep level stays put while those edges move, so its depth changes by that edge's shift.", "With r²SCAN, VASP also relaxed the states that are stable or nearly so in a larger supercell, of 200 atoms whose images lie 14.9 Å apart, and corrected them likewise. That changed their energies by −0.09 eV at +1 and −0.12 eV at 0 with the electron trapped. The results include those changes, while the structures, the relaxation that follows a capture and any other state's energy are the first cell's. Counting from the valence-band top, the first cell alone gave (+1/0) at 5.44 eV.", "At the level (+1/0) the electron is localised on a single Zr (one with 1 Cl and 5 O neighbours). Its energy is taken from the orbital that it fills, in the distorted cell with that orbital empty, since r²SCAN would spread it out, and moves with the conduction-band bottom from r²SCAN to HSE06. It isn't known whether the defect can turn negative, since no starting structure put a second electron into the first one's distortion.", "At a charge of +1, it has 2 Zr at 2.51 Å, 2 Ca at 2.55 to 2.71 Å and 4 O at 2.96 to 3.06 Å, where O had 2 Zr at 2.11 Å, 2 Ca at 2.33 to 2.44 Å and 4 O at 2.92 to 3.03 Å, and lies 0.3 Å off the site. At a charge of 0 the defect has the localised electron. 62% of its orbital is on one Zr, with 7% on another Zr nearby. The first Zr's 5 bonds to O, of 1.97 to 2.11 Å, lengthen by between 0.01 and 0.08 Å, and its bond to Cl, of 2.51 Å, shortens by 0.03 Å.", "At a charge of 0 the defect can capture a hole from the valence-band top, which frees 5.41 eV. The atoms then move, by 1.5 amu^½ Å in mass-weighted distance, and give 0.78 eV to phonons, so the emission peaks at 4.63 eV. Of that relaxation, 0.35 eV is the correction for the cell's size, mostly for the ions' polarisation beyond it. The motion and its forces are only those within the cell. By the forces that set off that motion, the phonons' mean energy is 77 meV, and so the Huang–Rhys factor is 10. That makes the band 0.57 eV wide at half its height in the cold, and 0.61 eV at 300 K. The two states' parabolas cross 6.9 eV up, which is the classical barrier to capture without light. Any error in HSE06's gap passes into these energies. Stiff modes rule the phonons' mean energy, so the Huang–Rhys factor is a lower bound. The hole is taken from its band's edge, though by this method it first traps itself in this crystal, by 0.69 eV, which would lower the zero-phonon line by as much. In our tests in GaN, this method's emission peaks were 0.15 to 0.9 eV too low.", "At a charge of −1 the extra electrons spread widely from each of the search's usual starting structures that settled in PBEsol, whose conduction band lies too low. So four distorted starting structures were relaxed again at a k-point where that band lies 0.20 eV higher. None gave a settled structure with those electrons localised in the gap. A DX centre isn't ruled out.", "The levels on the other site are only for information, and are from r²SCAN's energies in the first supercell, counted from HSE06's valence-band top. On O2 it costs 0.08 eV more in mid-gap, and has (+1/0) at 5.36 eV.", "Cl₂ and O₂ are taken as no richer than at 1000 K and 1 bar, and all else is at 0 K. With the Fermi level less than 2.44 eV above the valence-band top its energy is below zero, so it would form until it had pushed the Fermi level back.", "The remaining notes are on the crystal's structure and ground state.", "Learned potentials relaxed some other structures of this formula and put them higher, and DFT didn't calculate them, so one may still be lower."]}, "run_times": {"this_property": ["Our DFT code, r²SCAN single point (20 atoms, 36 k-points): 9 s on 4 vCPUs (Intel Xeon 6975P-C).", "Our DFT code, HSE06 single point with band energies (20 atoms, 24 k-points, bands at 5 k-points): 79 s on 16 vCPUs (Intel Xeon).", "Our DFT code, r²SCAN single point with band energies (20 atoms, 90 k-points, bands at 4 k-points): 9 s on 4 vCPUs (AMD EPYC 9R45).", "Our DFT code, r²SCAN DFPT Γ-point phonons, permittivity and Born charges with their ground state (20 atoms, 36 k-points, further k-points of its own for the field's response): 32 s on 16 vCPUs (AMD EPYC).", "pydefect, finite-size charge corrections, 29 runs: 2 to 4 s each on 4 vCPUs, summing to 82 s.", "Its runs, timed or not, include those on the perfect crystal, and any on an element, but not those behind its hull of competing phases."]}}